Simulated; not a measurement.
{"subject": "Diffusion of one Co adatom on Ta(110) with Ga in a quarter of its top layer", "series": ["Adatoms on Ta(110) with Ga in a quarter of its top layer, in which the adatom changes", "Co adatoms on Ta(110), with a solute in a quarter of its top layer, in which the solute changes"], "substrate": "The cell has Ga₄Ta₆₀ and one adatom, in 11.41 × 11.41 Å at 109°, and is 22.5 Å high. It was cut from the bcc crystal (a = 3.294 Å in r²SCAN+rVV10), with close-packed rows along x, and its lowest 32 atoms are held. The added element's arrangement is a chosen model, p(2×2), and wasn't compared with others, such as mixed, clustered or misfitted ones. The clean slab was relaxed in each semilocal method, also from one random shake, which found nothing lower by over 0.02 eV. No other reconstruction was tried, whatever the real face does.", "method": {"r²SCAN+rVV10": "Plane-wave PAW in the DFT code, with a cutoff of 510 eV (the middle of a smooth one), 3 × 3 k-points centred on Γ, Gaussian smearing of 0.15 eV extrapolated to zero, and a dipole correction. Spin is collinear, with a free moment. Each site and saddle is converged to 0.03 eV/Å on DFT's own forces, and each saddle's DFT curvature along its path is negative or nearly zero, unless a doubt says otherwise. Forces had an SCF tolerance of 1e-6 eV an atom, which is looser than the default. Each energy had the default, and the program's search for lower electronic states.", "PBEsol": "Converged in the same way at its own lattice constant (-0.4%), with a cutoff of 420 eV. Its points began at r²SCAN+rVV10's, and it had no search of its own for other sites or paths.", "RPBE": "Converged in the same way at its own lattice constant (+1.4%), with a cutoff of 420 eV. r²SCAN+rVV10's points didn't give its barriers, so it had a search of its own, from those paths.", "search": "The learned potential PET-OMat-S v1.0.0, corrected to this case's 37 r²SCAN+rVV10 points, proposed the structures. From 13 unlike places it found 2 sites and traced 5 paths between sites, and 2 exchanges with one surface atom, of which DFT followed the lowest if it came within about 0.6 eV of the hops. Every energy here is DFT's, but which sites a saddle joins, and the stability of each point in other directions, rest on that corrected potential.", "left_out": "The energies have no zero-point or thermal part, and no spin–orbit coupling. The cell is neutral, and the surface has no defects but those named."}, "known_errors": ["No measurement on a strained, capped, alloyed or partly covered metal was compared. Against 87 measured barriers on flat faces, mostly of metals, r²SCAN+rVV10's median error is 26% (0.08 eV), more often too high than too low, which misses our mark of 20%. Between cases that share an adatom or a substrate and differ by over 0.1 eV, it has the right order in 169 of 186 pairs, with a mean error of 47% of the mean difference. The measurements have errors too, and those of different laboratories sometimes differ severalfold. On the 67 that all three have, the median errors are 25% in r²SCAN+rVV10, 26% in PBEsol and 19% in RPBE.", "Against 26 measured adsorption energies of metal atoms, nearly all on metals, r²SCAN+rVV10's median error is 26% (0.53 eV; always guessing the measured median gives 15%), and it binds too strongly in 21. That misses our mark of 10%.", "A harder search from other starts, begun on another potential, was made for 24 random cases of this sort. It changed none of 31 barriers by over 0.03 eV, and 2 more had a value in only one of the searches. Rearranged structures are only met by chance, and it met one over 0.1 eV below the usual search's lowest in 1 of those cases. In one its lowest site was 1.6 eV (20%) higher.", "In 15 random cases on flat metals, two more layers with a finer k-mesh and more vacuum changed barriers by a mean of 0.01 eV (2% of their mean size) and at most 0.03 eV, and adsorption energies by a mean of 0.04 eV (1% or less of their mean size) and at most 0.14 eV. In 1 case the larger cell gave no barrier. In one more the two cells' lowest sites were unlike structures, 2.8 eV apart.", "In 11 random cases on flat metals, a wider cell changed barriers by a mean of 0.01 eV (3% of their mean size) and at most 0.07 eV, and adsorption energies by a mean of 0.04 eV (1% of their mean size) and at most 0.11 eV. In one more the two cells' lowest sites were unlike structures, 1.1 eV apart."], "meanings": "An adsorption energy is from the clean slab and the free atom, and is negative where the atom binds. A barrier for hopping is the highest saddle on the lowest route that was found from the adatom's lowest site to a copy of it, less that site's energy. A structure counts as rearranged, and not as a site, if an atom of the slab has left its place, or if the adatom lies over 2 Å below where it would touch the slab from above (by covalent radii). In an exchange the adatom takes a surface atom's place, and that atom becomes the adatom. Its barrier also counts from the lowest site.", "energies_eV": {"barrier for hopping, in the easiest direction": {"r²SCAN+rVV10": 0.996, "PBEsol": 1.013, "RPBE": 0.933}, "barrier for exchange with a surface atom": {"r²SCAN+rVV10": 0.804, "PBEsol": 0.559, "RPBE": 0.605}, "adsorption energy": {"r²SCAN+rVV10": -4.581, "PBEsol": -5.46, "RPBE": -4.226}}, "agreement_between_methods": ["The barrier for hopping spans 0.080 eV among these 3 methods, or 8% of their mean size.", "The adsorption energy spans 1.234 eV among these 3 methods, or 26% of their mean size.", "Of the easiest hop and exchange, exchange is lower in r²SCAN+rVV10, PBEsol and RPBE.", "They agree on the sign of each energy that more than one of them gives."], "rates_per_second": {"about": "At 25, 100, 250 and 400 °C, for crossing one copy of that saddle from the site that its barrier counts from, by transition-state theory with no tunnelling or recrossing. Every method takes r²SCAN+rVV10's prefactors, which treat the adatom alone, on a held slab, as a quantum harmonic oscillator. The prefactors haven't been checked against measurements, and an error of 0.1 eV in a barrier changes a rate 49-fold at 25 °C and 5.6-fold at 400 °C.", "hopping, in the easiest direction": {"prefactor": "7.3e12, 7.2e12, 7.1e12, 7.1e12 (from vibrations of 4.1, 5.0 and 5.7 THz at the site, and 3.6 and 4.7 THz across the saddle)", "r²SCAN+rVV10": "1.1e-4, 2.5e-1, 1.8e3, 2.5e5", "PBEsol": "5.5e-5, 1.5e-1, 1.2e3, 1.8e5", "RPBE": "1.2e-3, 1.8e0, 7.3e3, 7.3e5", "fastest_over_slowest": "23, 12, 5.9, 4"}, "exchange with a surface atom": {"prefactor": "7.3e12, 7.2e12, 7.1e12, 7.1e12 (assumed to be that for hopping in the easiest direction, so these rates may be tenfold off or more)", "r²SCAN+rVV10": "1.9e-1, 1.0e2, 1.3e5, 6.8e6", "PBEsol": "2.6e3, 2.0e5, 2.9e7, 4.6e8", "RPBE": "4.3e2, 4.9e4, 1.1e7, 2.1e8", "fastest_over_slowest": "1.4e4, 2.0e3, 2.3e2, 68"}}, "routes_in_r²SCAN+rVV10": {"barrier for hopping, in the easiest direction": "Routes of this height span the whole plane. On the corrected potential one of them has 2 moves, of 2.7 and 3.0 Å, and advances by (1.9, -5.4) Å.", "barrier for exchange with a surface atom": "On the corrected potential the Ga atom that is pushed out ends 2.8 Å from where the adatom was."}, "sites_and_saddles_in_r²SCAN+rVV10": {"lowest site": {"place": "a long bridge (the lattice's own site)", "nearest_neighbours_A": "1 Ga at 2.36, 1 Ta at 2.43, 2 Ta at 2.53", "height_over_the_clean_slab's_outermost_atom_A": 1.29, "most_displaced_atom_of_the_slab": "Ta, by 0.36 Å", "adatom's_Bader_charge_e": -0.6, "adatom's_Hirshfeld_moment_muB": 1.58, "cell's_moment_muB": 1.92, "change_in_the_work_function_eV": -0.01, "atoms_around_the_adatom_A": "Co 0.00 0.00 0.00; Ga -1.12 -1.59 -1.35; Ta 1.18 1.67 -1.31; Ta -1.72 1.27 -1.36; Ta 1.77 -1.20 -1.36; Ta 0.05 0.08 -3.51"}, "saddle of the hop": {"energy_over_the_lowest_site_eV": 0.996, "place": "a short bridge", "nearest_neighbours_A": "1 Ta at 2.41, 1 Ta at 2.45", "height_over_the_clean_slab's_outermost_atom_A": 1.83, "most_displaced_atom_of_the_slab": "Ta, by 0.13 Å", "adatom's_Bader_charge_e": -0.38, "adatom's_Hirshfeld_moment_muB": 1.86, "cell's_moment_muB": 1.56, "change_in_the_work_function_eV": -0.16, "adatom's_rough_share_of_the_motion_along_the_path": 0.92, "atoms_around_the_adatom_A": "Co 0.00 0.00 0.00; Ta 0.59 -1.28 -1.96; Ta -0.35 1.53 -1.87; Ga -2.25 -1.31 -1.80; Ta 2.45 1.37 -1.87; Ta -3.19 1.37 -1.95; Ga 3.47 -1.30 -1.88"}, "saddle of the exchange": {"energy_over_the_lowest_site_eV": 0.804, "nearest_neighbours_A": "1 Ga at 2.30, 1 Ta at 2.38, 1 Ta at 2.39, 1 Ta at 2.45, 1 Ta at 2.81", "height_over_the_clean_slab's_outermost_atom_A": 0.62, "most_displaced_atom_of_the_slab": "Ga, by 1.31 Å, with its neighbours 1 Co at 2.30, 1 Ta at 2.61, 2 Ta at 2.68, 1 Ta at 3.05 Å", "adatom's_Bader_charge_e": -0.88, "adatom's_Hirshfeld_moment_muB": 1.1, "cell's_moment_muB": 0.89, "change_in_the_work_function_eV": 0.13, "adatom's_rough_share_of_the_motion_along_the_path": 0.8, "atoms_around_the_adatom_A": "Co 0.00 0.00 0.00; Ga 1.33 1.87 0.17; Ta -2.02 1.01 -0.75; Ta 1.63 -1.57 -0.75; Ta -1.37 -1.94 -0.61; Ta -0.23 -0.33 -2.78; Ta -0.29 3.80 -0.76; Ta 3.68 1.00 -0.76; Ta -1.18 2.41 -2.96; Ta 2.66 -0.31 -2.96; Ta 1.70 2.40 -2.81"}, "end of the exchange": {"nearest_neighbours_A": "1 Ga at 2.29, 1 Ta at 2.46, 2 Ta at 2.56, 1 Ta at 2.62", "height_over_the_clean_slab's_outermost_atom_A": -0.39, "most_displaced_atom_of_the_slab": "Ga, by 1.88 Å, with its neighbours 1 Co at 2.29, 1 Ta at 2.63, 2 Ta at 2.80 Å", "place": "in the place of the atom that it pushed out", "adatom's_Bader_charge_e": -0.96, "adatom's_Hirshfeld_moment_muB": 1.17, "cell's_moment_muB": 1.09, "change_in_the_work_function_eV": 0.02, "atoms_around_the_adatom_A": "Co 0.00 0.00 0.00; Ga 0.84 1.18 1.78; Ta -0.86 -1.22 -1.95; Ta 1.00 -2.34 0.30; Ta -2.54 0.16 0.30; Ta 1.08 1.52 -1.85; Ta -0.83 2.87 0.30; Ta 2.98 0.17 0.30; Ta -1.79 1.52 -1.94; Ta 2.03 -1.18 -1.94; Ta -1.82 -2.58 0.35; Ta 2.12 3.00 0.38"}, "other site 1": {"energy_over_the_lowest_site_eV": 0.349, "place": "0.2 Å from a long bridge (the lattice's own site)", "nearest_neighbours_A": "2 Ta at 2.41, 1 Ta at 2.62", "height_over_the_clean_slab's_outermost_atom_A": 1.6, "most_displaced_atom_of_the_slab": "Ga, by 0.11 Å", "adatom's_Bader_charge_e": -0.56, "adatom's_Hirshfeld_moment_muB": 1.59, "cell's_moment_muB": 1.53, "change_in_the_work_function_eV": -0.13, "atoms_around_the_adatom_A": "Co 0.00 0.00 0.00; Ta -0.78 -1.49 -1.73; Ta 1.14 1.24 -1.73; Ta -1.72 1.21 -1.56; Ga 2.06 -1.45 -1.53; Ta 0.20 -0.14 -3.93"}}, "in_the_other_searches": {"RPBE": {"lowest site": {"place": "a long bridge (the lattice's own site)", "nearest_neighbours_A": "1 Ga at 2.40, 1 Ta at 2.43, 2 Ta at 2.53", "size_of_the_adatom's_moment_muB": 1.08}, "saddle of the easiest hop": {"place": "a short bridge", "nearest_neighbours_A": "1 Ta at 2.34", "size_of_the_adatom's_moment_muB": 1.43}}}, "clean_surface": {"work_function_eV": {"r²SCAN+rVV10": 4.5, "PBEsol": 4.47, "RPBE": 4.24}, "top_layer's_d_band_centre_from_the_Fermi_level_eV": {"r²SCAN+rVV10": {"Ta": 1.15}}}, "free_atom": {"moment_muB": {"r²SCAN+rVV10": 3.0, "PBEsol": 3.0, "RPBE": 3.0}}, "run_times": ["r²SCAN+rVV10 relaxation of a bulk metal in the DFT code (1 atoms): 12 s on 8 vCPUs (AMD EPYC).", "r²SCAN+rVV10 relaxation of a clean slab (64 atoms): 879 s on 16 vCPUs (AMD EPYC).", "search for sites and paths on the learned potential PET-OMat-S v1.0.0 (65 atoms): 228 s on 8 vCPUs (AMD EPYC).", "r²SCAN+rVV10 single points that steer the search in the DFT code, 7 runs (65 atoms): 35 to 55 s each on one H100.", "search for sites and paths on the learned potential PET-OMat-S v1.0.0, corrected to the DFT points so far, 5 runs (65 atoms): 220 to 701 s each on 8 vCPUs (AMD EPYC, Intel Xeon).", "r²SCAN+rVV10 points that settle a minimum, and its search for lower states, in the DFT code, 3 runs (65 atoms): 64 to 92 s each on one H100.", "r²SCAN+rVV10 points that settle a saddle, and its search for lower states, in the DFT code, 3 runs (65 atoms): 111 to 145 s each on one H100.", "r²SCAN+rVV10 single point of a clean slab, with the search for lower states, in the DFT code (64 atoms): 51 s on one H100.", "r²SCAN+rVV10 states of a free atom in the DFT code (1 atoms): 152 s on 8 vCPUs (AMD EPYC).", "r²SCAN+rVV10 single points for the adatom's vibrations in the DFT code, 2 runs (65 atoms): 97 to 101 s each on one H100.", "PBEsol relaxation of a bulk metal in the DFT code (1 atoms): 8 s on 8 vCPUs (AMD EPYC).", "PBEsol relaxation of a clean slab, 2 runs (64 atoms): 69 to 1,706 s each on 16 vCPUs (Intel Xeon).", "PBEsol single point of a clean slab, with the search for lower states, in the DFT code (64 atoms): 1,041 s on 16 vCPUs (Intel Xeon).", "PBEsol states of a free atom in the DFT code (1 atoms): 26 s on 8 vCPUs (AMD EPYC).", "PBEsol points that settle a minimum, and its search for lower states, in the DFT code (65 atoms): 38 s on one H100.", "PBEsol points that settle a saddle, and its search for lower states, in the DFT code, 3 runs (65 atoms): 59 to 69 s each on one H100.", "RPBE relaxation of a bulk metal in the DFT code (1 atoms): 9 s on 8 vCPUs (AMD EPYC).", "RPBE relaxation of a clean slab, 2 runs (64 atoms): 122 to 1,297 s each on 16 vCPUs (Intel Xeon).", "RPBE single point of a clean slab, with the search for lower states, in the DFT code (64 atoms): 861 s on 16 vCPUs (Intel Xeon 6975P-C).", "RPBE states of a free atom in the DFT code (1 atoms): 30 s on 8 vCPUs (AMD EPYC).", "RPBE points that settle a minimum, and its search for lower states, in the DFT code, 3 runs (65 atoms): 41 to 67 s each on one H100.", "RPBE points that settle a saddle, and its search for lower states, in the DFT code, 3 runs (65 atoms): 56 to 66 s each on one H100.", "RPBE single points that steer the search in the DFT code, 5 runs (65 atoms): 15 to 27 s each on one H100."]}